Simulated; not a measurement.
{"formula": "Sr2La2Cr3MoO12", "space_group": "C2/m", "property": "band gap", "method": {"name": "HSE06, without phonons or spin–orbit coupling", "program": "dft", "known_error": "In our tests on 44 magnetic insulators of 3d metals, HSE06 missed the measured gap, mostly an edge of absorption, by 0.7 eV on average, and was usually too wide."}, "notes": ["Those differ slightly, which adds to the error of any difference between the runs, and can by itself fail a check.", "The least direct gap is taken within one spin.", "An atomic sphere holds only a third to three quarters of a 4d or 5d ion's spin.", "Coordinates of k are in the reciprocal axes of the conventional cell.", "The remaining notes are on the crystal's structure and ground state.", "The gap in r²SCAN+U may be too narrow, but a U on Mo or W can also open a gap in a crystal that is really a metal.", "r²SCAN+U can choose the wrong magnetic order, or give one to a crystal that really has none."], "caution": "Some of these results are doubtful; see the notes after them.", "structure": {"cell": {"a": 9.51, "b": 5.531, "c": 9.539, "beta": 108.16}, "sites": [["Sr", "4i", 0.1213, 0, 0.3649], ["La", "4i", 0.3765, 0, 0.1199], ["Cr", "2a", 0, 0, 0], ["Cr", "4i", 0.2516, 0, 0.7529], ["Mo", "2d", 0, 0.5, 0.5], ["O", "4i", 0.1584, 0, 0.9074], ["O", "4i", 0.352, 0, 0.5952], ["O", "8j", 0.1059, 0.2566, 0.1371], ["O", "8j", 0.1128, 0.2545, 0.6454]], "relaxed_in": "r²SCAN+U (U = 1 eV on Cr and 2.7 eV on Mo)", "starting_structure": "a calculated one from the Materials Project"}, "values": {"band_gap_eV": 1.43, "gap_type": "indirect", "valence_top_at": "zone-boundary point k = (0.5, 0.5, 0)", "conduction_bottom_at": "Γ", "least_direct_gap_eV": 1.51, "least_direct_gap_at": "zone-boundary point k = (0.5, 0.5, 0)", "sizes_of_the_largest_moments_within_atomic_spheres_μB": {"Cr": 2.4, "Mo": 0.47}}, "ground_state": {"method": "r²SCAN+U", "program": "dft", "energy_above_hull_meV_per_atom": 6, "band_gap_eV": 1.03, "magnetic_order": "ferrimagnetic"}, "notes_on_the_results": {"notes": ["Both edges belong to the minority spin.", "HSE06 can hold up moments and open a false gap in a compound of a 4d or 5d metal that is really a metal, as many ruthenates and molybdates are."]}, "run_times": {"this_property": ["HSE06 single point with band energies (20 atoms, 36 k-points, bands at 3 k-points, spin-polarised): 72 s on 16 vCPUs (AMD EPYC).", "PBEsol+U single point, 2 runs (20 atoms, 15 k-points, spin-polarised): 10 to 15 s each on 4 vCPUs (AMD EPYC).", "PBEsol+U search for the lowest filling of the orbitals (20 atoms, 15 k-points, spin-polarised, light settings): 93 s on 4 vCPUs (AMD EPYC).", "HSE06 single point with band energies (20 atoms, 36 k-points, bands at 3 k-points, spin-polarised): 4.7 min on 16 vCPUs (AMD EPYC).", "Together these used 1.7 vCPU-hours."]}}